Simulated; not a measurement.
{"formula": "Cs2Mn3InF12", "space_group": "R-3m", "property": "orbital make-up of the electronic states", "method": {"name": "r²SCAN+U (U = 1.7 eV on Mn), with Löwdin's projections of the states", "program": "our DFT code", "known_error": "In our tests on eleven compounds of Cr to Ni, VASP's U, which acts on other orbitals than our DFT code's, gave the d states 1 to 9 points more of the valence edge, in one made the lowest empty state another band's, and moved the d states' centre up by up to 0.4 eV and the anion's p down by up to 0.6 in the five where those were compared, while another choice of orbitals often changes a share by 10 to 60% of itself."}, "notes": ["Our DFT code projects the states on free atoms' orbitals, made orthogonal by Löwdin's method, and our own script averages over energy, so counts and shares are approximate.", "A shell's centre is the mean energy of the middle 80% of its filled states, over all its element's atoms, and its marks are the means around their 10% and 90% points. Its count includes its share of the bonds, so a formally empty shell has one too.", "What a shell has below the lowest energy that is counted, as in the 2s bands of N, O and F, is left out, so its count can be short.", "Energies are from the Fermi level, and states are counted down to −12 eV, or −17 for Cs 5p and In 5s. A shell may have gaps between its marks, so its centre is a mean and needn't be a level. Weight in a distant band can pull a mark far out, and the centre too.", "The U lowers the filled states of the shell that it acts on and raises the empty ones, so these figures depend on its size.", "Densities of states are of both spins, and are converged to about 5%, except beside narrow peaks and in dips. Those at the Fermi level are averaged over about 0.1 eV, so beside a steep edge they take in its tail.", "The empty d shell of Cs isn't projected on, though those of Ca, Sr and Ba are. So the other atoms' figures take in part of that weight, and can read up to about a fifth higher than they would beside one of those three.", "The rest of the states lies in shells that aren't named, such as most elements' outer s, or in no orbital, as between the atoms. Most metals' empty p shells aren't projected on, so their neighbours' counts and shares take in part of that weight.", "These states are calculated without spin–orbit coupling, which would split Cs 5p and In 5p.", "The remaining notes are on the crystal's structure and ground state.", "r²SCAN+U can choose the wrong magnetic order, or give one to a crystal that really has none."], "caution": "The crystal's structure or ground state is in some doubt; see the notes after the results.", "structure": {"cell": {"a": 7.505, "c": 19.185}, "sites": [["Cs", "6c", 0, 0, 0.3819], ["Mn", "9d", 0.5, 0, 0.5], ["In", "3a", 0, 0, 0], ["F", "18h", 0.1278, 0.8722, 0.1842], ["F", "18h", 0.135, 0.865, 0.9419]], "relaxed_in": "r²SCAN+U (U = 1.7 eV on Mn)", "starting_structure": "a guess, made by putting other elements into another crystal's structure, and relaxing or resizing it with learned potentials"}, "values": {"filled_shells": {"Cs 5p": {"electrons_per_atom": 6.0, "centre_eV": -8.12, "lower_mark_eV": -8.2, "upper_mark_eV": -7.8}, "Mn 3d": {"electrons_per_atom": 5.0, "centre_eV": -3.13, "lower_mark_eV": -6.3, "upper_mark_eV": -0.9}, "In 5s": {"electrons_per_atom": 0.4, "centre_eV": -7.5, "lower_mark_eV": -7.6, "upper_mark_eV": -5.7}, "In 5p": {"electrons_per_atom": 0.5, "centre_eV": -5.86, "lower_mark_eV": -7.0, "upper_mark_eV": -4.4}, "F 2p": {"electrons_per_atom": 5.7, "centre_eV": -4.94, "lower_mark_eV": -6.6, "upper_mark_eV": -3.7}}, "states_at_the_fermi_level_per_eV_per_atom": 0.015, "mean_states_per_eV_per_atom_in_ranges_from_the_fermi_level": {"−1.5 to 0 eV": 0.19, "−0.3 to 0 eV": 0.094, "0 to 0.3 eV": 0.065, "0 to 1.5 eV": 0.037}, "shares_at_the_fermi_level_percent": {"Mn 3d": 66, "F 2p": 31, "the rest": 3}, "states_at_the_fermi_level_per_eV_per_atom_of_its_element": {"Mn 3d": 0.058, "In 5s": 0.0, "In 5p": 0.0, "F 2p": 0.007}}, "ground_state": {"method": "r²SCAN+U", "program": "our DFT code", "energy_above_hull_meV_per_atom": 0, "magnetic_order": "antiferromagnetic", "kind_of_order_is_decided_in_this_method": false}, "notes_on_the_results": {"notes": ["Within 1.5 eV of the Fermi level the density of states, per eV and atom and averaged over about 0.1 eV, is highest (0.41) at −1.20 eV. It stays above half of that from −1.43 to −1.02 eV. Within 1.5 eV of the Fermi level it is lowest (0.000) at the upper end of that range.", "The remaining notes are on the crystal's structure and ground state.", "The magnetic order is undecided, since the lowest states are too close to rank with confidence.", "The electrons with a U may settle in several states, and this is the lowest that a search found in this cell.", "The crystal comes out as a metal with its U, which suits insulators: a U favours moments, and an order of charges or orbitals that would open a gap can be missed."]}, "run_times": {"this_property": ["Our DFT code, r²SCAN+U single point with density of states (36 atoms, 5×5×5 k-mesh, 10×10×10 k-mesh for the density of states, spin-polarised): 4.0 min on 16 vCPUs (Intel Xeon)."]}}